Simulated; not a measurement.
{"formula": "Ag2TiTeO6", "space_group": "R3", "property": "spin–orbit splittings at the band edges", "method": {"name": "r²SCAN with spin–orbit coupling", "program": "dft", "known_error": "In our tests on 11 semiconductors with no atom heavier than tellurium, r²SCAN's split-off energies were typically 5% under the measured ones (in Carrier and Wei, arXiv:cond-mat/0403409), while its gaps are usually too narrow, and its spin splittings have had only one test against measurement (Sakano et al., arXiv:1205.3005)."}, "notes": ["The bands, and so the gap, were made self-consistent with spin–orbit coupling, with no atom moved.", "Coordinates of k are in the reciprocal axes of the conventional cell.", "The remaining notes are on the crystal's structure and ground state.", "r²SCAN puts Cu's and Ag's filled d levels too high, so such a compound's gap is typically 0.8 to 1.5 eV too narrow, and can close."], "structure": {"cell": {"a": 5.242, "c": 16.591}, "sites": [["Ag", "3a", 0, 0, 0], ["Ag", "3a", 0, 0, 0.2821], ["Ti", "3a", 0, 0, 0.4805], ["Te", "3a", 0, 0, 0.7997], ["O", "9b", 0.0032, 0.3928, 0.0721], ["O", "9b", 0.0587, 0.7119, 0.5368]], "relaxed_in": "r²SCAN", "starting_structure": "a calculated one, made by putting other elements into a structure from the Materials Project or the Crystallography Open Database and relaxing it with the learned potential PET-OMat"}, "values": {"r²SCAN_gap_without_the_coupling_eV": 1.31, "r²SCAN_gap_with_the_coupling_eV": 1.27, "valence_top_at": "near k = (0.27, −0.05, 0.6)", "conduction_bottom_at": "Γ", "valence_spin_splitting_meV": 12, "conduction_spin_splitting_meV": 0, "conduction_spin_splitting_coefficient_α_eV_Å": "under 0.05"}, "ground_state": {"method": "r²SCAN", "program": "dft", "energy_above_hull_meV_per_atom": 0, "magnetic_order": "none"}, "notes_on_the_results": {"notes": ["Without the coupling, neither edge is a threefold level that lies clear of the other bands, so no split-off energy is given.", "Spins at the valence edge: the band's two branches lie 12 meV apart. The edge is a valley away from the k-points at which time reversal makes them meet, so it has no Rashba coefficient. Of such points the band comes nearest to the edge at Γ, 22 meV lower, near which its branches part by 2αk, with α of 0.17 eV Å along [0 0 1] and 0.06 across it.", "Spins at the conduction edge: the band's two branches lie within 1 meV of each other. Near Γ they have no splitting that is linear in k, or one with a coefficient under 0.05 eV Å."]}, "run_times": {"this_property": ["r²SCAN+SOC single point with band energies (10 atoms, 81 k-points, with a search for the band edges): 1.8 min on 16 vCPUs (AMD EPYC)."]}}